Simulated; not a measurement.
{"formula": "Hf2MoCo", "space_group": "P4/mmm", "property": "plasma frequency and Fermi velocity", "method": {"name": "r²SCAN", "program": "The DFT code and BoltzTraP2 26.3.1", "known_error": "In our tests on 28 metals, its plasma frequencies missed the measured ones by 13% in the median and were mostly too high, most of all in the magnets Fe and FeSn, at 1.7 and 2.6 times the measured."}, "notes": ["BoltzTraP2 interpolated the bands from 162 irreducible k-points. The sums over the Fermi surface are at 300 K, without spin–orbit coupling. The plasma frequency is Drude's, unscreened. All electrons are taken to have one mean free path λ, which isn't calculated. Correlations that make electrons heavier are left out.", "These are the figures of the magnetic order that is given, and can change much with that order.", "The remaining notes are on the crystal's structure and ground state.", "r²SCAN puts the magnetic metals Cr, Fe and Co too low in energy beside many of their compounds, so one that has been made can seem unstable, most of all where that element is among its competing phases.", "r²SCAN can give a metal moments that are too large, or that the real one lacks, and can choose the wrong order."], "structure": {"cell": {"a": 3.245, "c": 6.473}, "sites": [["Hf", "2g", 0, 0, 0.2558], ["Mo", "1c", 0.5, 0.5, 0], ["Co", "1d", 0.5, 0.5, 0.5]], "relaxed_in": "r²SCAN", "starting_structure": "a calculated one from the Alexandria database"}, "values": {"plasma_frequency_eV": 4.6, "rms_fermi_velocity_1e5_m_per_s": 4.34, "resistivity_times_mean_free_path_1e-16_ohm_m2": 10.7, "lowest_plasma_frequency_eV": 3.09, "highest_plasma_frequency_eV": 5.2, "resistivity_times_mean_free_path_along_best_axis_1e-16_ohm_m2": 8.41, "resistivity_times_mean_free_path_along_worst_axis_1e-16_ohm_m2": 23.6}, "ground_state": {"method": "r²SCAN", "program": "dft", "energy_above_hull_meV_per_atom": 89, "magnetic_order": "antiferromagnetic"}, "notes_on_the_results": {"notes": ["The plasma frequency is 5.20 eV in the ab plane and 3.09 along c, with a root mean square of 4.60. On their own k-mesh, these sums have 0.74 states per eV and atom at the Fermi level.", "The resistivity times λ is 8.41 × 10⁻¹⁶ Ω m² in the ab plane and 23.6 along c, with a harmonic mean of 10.7."]}, "run_times": {"this_property": ["r²SCAN single point with band energies, 3 runs (8 atoms, 1,536 k-points, spin-polarised): from 32 s (bands at 320 k-points) to 75 s (bands at 162 k-points) on 16 vCPUs, summing to 2.5 min.", "BoltzTraP2, band interpolation and Boltzmann transport, 2 runs (8 atoms, 16 bands): 7 s (72 irreducible k-points) and 7 s (162 irreducible k-points) on 4 vCPUs (AMD EPYC).", "Together these used 41 vCPU-minutes."]}}